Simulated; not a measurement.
{"formula": "C5H5NO3S", "space_group": "P2_1/c", "property": "orbital make-up of the electronic states", "method": {"name": "r²SCAN+rVV10, with Löwdin's projections of the states", "program": "our DFT code", "known_error": "In our tests on 61 crystals, our DFT code and VASP agreed within 0.05 eV on a centre and 1 point on a share nine times in ten, but another choice of orbitals often changes a share by 10 to 60% of itself, and typically moves a centre by 0.1 eV, or by 0.3 for an early metal's d and 0.7 for a metal's p."}, "notes": ["Our DFT code projects the states on free atoms' orbitals, made orthogonal by Löwdin's method, and our own script averages over energy, so counts and shares are approximate.", "A shell's centre is the mean energy of the middle 80% of its filled states, over all its element's atoms, and its marks are the means around their 10% and 90% points. Its count includes its share of the bonds, so a formally empty shell has one too.", "Energies are from the valence-band top, and states are counted down to −12 eV. A shell may have gaps between its marks, so its centre is a mean and needn't be a level. Weight in a distant band can pull a mark far out, and the centre too.", "The shares of the highest filled and the lowest empty state are means over any states that are degenerate with them. Those within 0.3 eV can differ, since a flatter band nearby can outweigh that state.", "The rest of the states lies in shells that aren't named, such as most elements' outer s, or in no orbital, as between the atoms.", "The remaining notes are on the crystal's structure and ground state.", "In a crystal of molecules, the gap in r²SCAN+rVV10 was typically 35 to 45% narrower than by G₀W₀ in our tests."], "caution": "Some of these results are doubtful; see the notes after them.", "values": {"filled_shells": {"C 2p": {"electrons_per_atom": 2.8, "centre_eV": -4.97, "lower_mark_eV": -10.2, "upper_mark_eV": -1.1}, "H 1s": {"electrons_per_atom": 0.6, "centre_eV": -6.23, "lower_mark_eV": -10.3, "upper_mark_eV": -3.5}, "O 2p": {"electrons_per_atom": 4.9, "centre_eV": -2.44, "lower_mark_eV": -6.1, "upper_mark_eV": -0.3}, "N 2p": {"electrons_per_atom": 3.5, "centre_eV": -6.61, "lower_mark_eV": -11.1, "upper_mark_eV": -2.4}, "S 3p": {"electrons_per_atom": 1.6, "centre_eV": -6.39, "lower_mark_eV": -11.3, "upper_mark_eV": -3.9}}, "shares_within_0.3_eV_of_the_valence_band_top_percent": {"O 2p": 96, "C 2p": 3, "the rest": 1}, "shares_within_0.3_eV_of_the_conduction_band_bottom_percent": {"C 2p": 69, "N 2p": 22, "O 2p": 5, "S 3p": 1, "the rest": 4}, "shares_of_the_highest_filled_state_percent": {"O 2p": 95, "C 2p": 4, "the rest": 1}, "shares_of_the_lowest_empty_state_percent": {"C 2p": 69, "N 2p": 21, "O 2p": 5, "S 3p": 1, "the rest": 4}}, "structure": {"cell": {"a": 5.187, "b": 15.159, "c": 7.742, "beta": 112}, "sites": [["C", "4e", 0.0746, 0.1241, 0.4239], ["C", "4e", 0.1709, 0.6655, 0.186], ["C", "4e", 0.1556, 0.0861, 0.1508], ["C", "4e", 0.2464, 0.6659, 0.3761], ["C", "4e", 0.2424, 0.0847, 0.3423], ["H", "4e", 0.1366, 0.6263, 0.5954], ["H", "4e", 0.3058, 0.6966, 0.1266], ["H", "4e", 0.272, 0.0559, 0.0758], ["H", "4e", 0.4339, 0.6966, 0.4714], ["H", "4e", 0.4375, 0.0537, 0.4238], ["O", "4e", 0.0985, 0.6226, 0.8073], ["O", "4e", 0.3131, 0.2102, 0.7272], ["O", "4e", 0.3449, 0.0493, 0.7461], ["N", "4e", 0.0841, 0.6256, 0.4519], ["S", "4e", 0.1703, 0.1259, 0.6706]], "relaxed_in": "r²SCAN+rVV10", "starting_structure": "a measured one from the Crystallography Open Database"}, "ground_state": {"method": "r²SCAN+rVV10", "program": "our DFT code", "energy_above_hull_meV_per_atom": 229, "magnetic_order": "none"}, "notes_on_the_results": {"notes": ["What a shell has below the lowest energy that is counted, as in the 2s bands of N, O and F, is left out, so its count can be short. That limit may run through a band here, so the marks and centres of C 2p, H 1s, N 2p and S 3p may depend on it.", "The remaining notes are on the crystal's structure and ground state.", "Its volume ends 8% smaller than in the measured structure from which it began. The calculation leaves out thermal and zero-point expansion."]}, "run_times": {"this_property": ["Our DFT code, r²SCAN+rVV10 single point with density of states (60 atoms, 60 k-points, 352-point k-mesh for the density of states): 3.1 min on 16 vCPUs (AMD EPYC)."]}}